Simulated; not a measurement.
{"series": "A molecule breaks one of a surface atom's bonds (the etchant: HF; the proton's relay: NH₃; the surface: amorphous Si₂N₂O with 1.7 NH₂, 3.4 OH and 3.4 NH per nm²; the site: 2; the atom's end groups: (NH₂); the atom's bonds to the solid: 3; the kind of bond: one to the solid)", "what_changes": "the bond", "about": "These values are gathered from the members' own records, and the series may have further members that aren't given here. A pair of members is compared in the methods that have both. The methods disagree on it if two put it in opposite orders, each by more than any stated margin, and it's otherwise too close to tell if one is within that margin. Signs are counted likewise. A percentage is null where the mean size is within the margin. Agreement between methods doesn't show that they're right.", "quantities": [{"quantity": "the adsorption energy, in eV", "methods_and_checks": ["Plane-wave PAW DFT on slabs in VASP 6.6.1, with no zero-point terms. A learned potential proposed the structures, r²SCAN+rVV10 converged them, and any other method is a single point on those. Where 17 saddles from the same search were set against experiments, mostly for small molecules on silicon and metals, r²SCAN+rVV10's energy from the gas was off by 0.38 eV on average (70% of their mean size), and too low in 16. Against seven measured activation energies of eliminations from silanes, halodisilanes and germanes in the gas, r²SCAN+rVV10 with zero-point terms was off by 0.18 eV on average (8%), and missed our mark on the changes between like reactions (0.28 eV off, or about 100% of their mean size). On those molecules ωB97M-V (7%) and CCSD(T) (5%) met our marks. The highest step of one atom's removal didn't predict the measured activation energies of eight whole etches of Si and SiO₂, and missed our mark. Three of those, all by halogens or their atoms, had a stage for which no path to a stable product was found, and the other five were off by 0.8 eV on average (about 80%). These checks, and any counts of repeated searches, are from calculations in our DFT code, another code. The quickest 26 of 28 steps that were searched afresh in both codes had the same sort of outcome, though in one a search found only a part of the path. Their r²SCAN+rVV10 barriers and other energies differed by a mean 0.018 eV (under 2%), and by at most 0.05 eV but for two reaction energies (0.13 and 0.28 eV), whose searches probably found different products. The other 2 weren't compared. RPBE has no dispersion term, so can put a state that dispersion binds, as it does a large adsorbed molecule, far too high. The methods' agreement is therefore also counted without it."]}, {"quantity": "the reaction energy, in eV", "methods_and_checks": ["Plane-wave PAW DFT on slabs in VASP 6.6.1, with no zero-point terms. A learned potential proposed the structures, r²SCAN+rVV10 converged them, and any other method is a single point on those. Where 17 saddles from the same search were set against experiments, mostly for small molecules on silicon and metals, r²SCAN+rVV10's energy from the gas was off by 0.38 eV on average (70% of their mean size), and too low in 16. Against seven measured activation energies of eliminations from silanes, halodisilanes and germanes in the gas, r²SCAN+rVV10 with zero-point terms was off by 0.18 eV on average (8%), and missed our mark on the changes between like reactions (0.28 eV off, or about 100% of their mean size). On those molecules ωB97M-V (7%) and CCSD(T) (5%) met our marks. The highest step of one atom's removal didn't predict the measured activation energies of eight whole etches of Si and SiO₂, and missed our mark. Three of those, all by halogens or their atoms, had a stage for which no path to a stable product was found, and the other five were off by 0.8 eV on average (about 80%). These checks, and any counts of repeated searches, are from calculations in our DFT code, another code. The quickest 26 of 28 steps that were searched afresh in both codes had the same sort of outcome, though in one a search found only a part of the path. Their r²SCAN+rVV10 barriers and other energies differed by a mean 0.018 eV (under 2%), and by at most 0.05 eV but for two reaction energies (0.13 and 0.28 eV), whose searches probably found different products. The other 2 weren't compared. RPBE has no dispersion term, so can put a state that dispersion binds, as it does a large adsorbed molecule, far too high. The methods' agreement is therefore also counted without it."], "members": [{"member": "to *N (a back bond)", "note": "Its own record lists a doubt. In its adsorbed complex a proton is shared or has passed to a base. It's to the lowest product found. The path's own is -0.59 eV in r²SCAN+rVV10. ", "r²SCAN+rVV10": -0.81, "HSE06-D3(BJ)": -0.68, "rev-vdW-DF2": -0.6, "RPBE": -0.12}, {"member": "to *O (a back bond)", "note": "Its own record lists a doubt. In its adsorbed complex a proton is shared or has passed to a base. It's to the lowest product found, which is at another bond or site than the path. The path's own is -0.36 eV in r²SCAN+rVV10.", "r²SCAN+rVV10": -0.65, "HSE06-D3(BJ)": -0.61, "rev-vdW-DF2": -0.49, "RPBE": -0.09}], "agreement": {"margin": 0.03, "all methods but RPBE": {"on_each_member's_sign": {"agree": 2, "disagree": 0}, "on_each_pair's_order": {"agree": 1, "disagree": 0}}, "all methods": {"on_each_member's_sign": {"agree": 2, "disagree": 0}, "on_each_pair's_order": {"agree": 0, "disagree": 0, "too_close_to_tell": 1}}, "HSE06-D3(BJ) against r²SCAN+rVV10": {"on_each_member's_sign": {"agree": 2, "disagree": 0}, "on_each_pair's_order": {"agree": 1, "disagree": 0}, "mean_difference": 0.085, "mean_absolute_difference_as_percent_of_the_mean_size": 11.6, "mean_absolute_difference_in_changes_between_members_as_percent_of_their_mean_size": 56.2}, "rev-vdW-DF2 against r²SCAN+rVV10": {"on_each_member's_sign": {"agree": 2, "disagree": 0}, "on_each_pair's_order": {"agree": 1, "disagree": 0}, "mean_difference": 0.185, "mean_absolute_difference_as_percent_of_the_mean_size": 25.3, "mean_absolute_difference_in_changes_between_members_as_percent_of_their_mean_size": 31.3}, "RPBE against r²SCAN+rVV10": {"on_each_member's_sign": {"agree": 2, "disagree": 0}, "on_each_pair's_order": {"agree": 0, "disagree": 0, "too_close_to_tell": 1}, "mean_difference": 0.625, "mean_absolute_difference_as_percent_of_the_mean_size": 85.6, "mean_absolute_difference_in_changes_between_members_as_percent_of_their_mean_size": 81.2}}}]}